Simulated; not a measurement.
{"formula": "Nd2Ti2O7", "space_group": "P2_1", "property": "relaxed structure and ground state", "method": {"name": "PBE+D3", "program": "our DFT code", "in_general": "The crystal is relaxed with density functional theory in our DFT code, a plane-wave PAW code, using PBE+D3, with spin. That is PBE, a GGA functional, with the D3(BJ) correction for dispersion forces. DFT starts from a learned potential's guess (PET-MAD or PET-OMat) where that lies near the starting structure, and from the starting structure too where the guess goes far. A few collinear magnetic orders are tried wherever a moment survives, and the relaxation keeps the starting symmetry unless such an order lowers it. All this is at 0 K, for perfectly ordered crystals, without zero-point energy, spin–orbit coupling or a Hubbard U.", "caveats": ["Holding 4f in the core can leave false steps in formation energy against La and Lu, which keep it in the valence. We haven't measured them in PBE+D3. A frozen 4f shell overstates the lanthanides' contraction. In our r²SCAN tests against measured cells, insulators' volumes were typically 2% too large with Pr or Nd and 1 to 2% too small with Dy to Tm, against 0.5% too large with Y, La or Lu.", "Our PAW files hold the 4f electrons of Nd in the core, as those of a trivalent ion, so its 4f moments and levels are left out unless a method treats that shell by name."]}, "notes": ["Nd is calculated as trivalent, with its 4f electrons held in the core, so their moment and levels are left out. Its PAW file is pslibrary's, regenerated by Quantum ESPRESSO 7.5's atomic code with an added f projector that was set by agreement with VASP.", "Holding 4f in the core can leave false steps in formation energy against La and Lu, which keep it in the valence. We haven't measured them in PBE+D3. A frozen 4f shell overstates the lanthanides' contraction. In our r²SCAN tests against measured cells, insulators' volumes were typically 2% too large with Pr or Nd and 1 to 2% too small with Dy to Tm, against 0.5% too large with Y, La or Lu."], "structure": {"cell": {"a": 7.669, "b": 5.488, "c": 13.121, "beta": 98.5}, "sites": [["Nd", "2a", 0.145, 0, 0.0713], ["Nd", "2a", 0.2297, 0.6001, 0.4118], ["Nd", "2a", 0.2818, 0.1122, 0.6222], ["Nd", "2a", 0.351, 0.5716, 0.8825], ["Ti", "2a", 0.0317, 0.5955, 0.6204], ["Ti", "2a", 0.0722, 0.0698, 0.8206], ["Ti", "2a", 0.4144, 0.5618, 0.1739], ["Ti", "2a", 0.4715, 0.0974, 0.377], ["O", "2a", 0.0213, 0.915, 0.6827], ["O", "2a", 0.0445, 0.3374, 0.5202], ["O", "2a", 0.0769, 0.8012, 0.9059], ["O", "2a", 0.1184, 0.4025, 0.7288], ["O", "2a", 0.1314, 0.287, 0.9291], ["O", "2a", 0.174, 0.665, 0.1947], ["O", "2a", 0.2223, 0.0426, 0.3892], ["O", "2a", 0.273, 0.6892, 0.5923], ["O", "2a", 0.3274, 0.0027, 0.8064], ["O", "2a", 0.372, 0.2779, 0.112], ["O", "2a", 0.41, 0.7701, 0.0576], ["O", "2a", 0.4315, 0.4185, 0.3188], ["O", "2a", 0.4663, 0.3385, 0.5219], ["O", "2a", 0.4961, 0.406, 0.7317]], "relaxed_in": "PBE+D3", "starting_structure": "a measured one from the Crystallography Open Database", "before_relaxation": {"space_group": "P2_1", "cell": {"a": 7.675, "b": 5.464, "c": 13.002, "beta": 98.52}, "sites": [["Nd", "2a", 0.1452, 0, 0.075], ["Nd", "2a", 0.2282, 0.5898, 0.4069], ["Nd", "2a", 0.2805, 0.0981, 0.6186], ["Nd", "2a", 0.3513, 0.5608, 0.887], ["Ti", "2a", 0.0334, 0.5855, 0.6184], ["Ti", "2a", 0.0757, 0.0625, 0.8209], ["Ti", "2a", 0.4148, 0.5558, 0.1749], ["Ti", "2a", 0.4702, 0.0869, 0.3793], ["O", "2a", 0.0253, 0.9017, 0.6845], ["O", "2a", 0.0409, 0.3184, 0.5204], ["O", "2a", 0.0774, 0.7931, 0.906], ["O", "2a", 0.1133, 0.3896, 0.7285], ["O", "2a", 0.1269, 0.2816, 0.9298], ["O", "2a", 0.1746, 0.6526, 0.1954], ["O", "2a", 0.2248, 0.0368, 0.3923], ["O", "2a", 0.2725, 0.6719, 0.5911], ["O", "2a", 0.326, 0.0028, 0.8067], ["O", "2a", 0.3756, 0.2769, 0.1078], ["O", "2a", 0.4073, 0.7676, 0.0586], ["O", "2a", 0.4338, 0.4062, 0.3188], ["O", "2a", 0.4694, 0.3203, 0.519], ["O", "2a", 0.4999, 0.3955, 0.7305]]}}, "values": {"volume_Å3_per_atom": 12.41, "density_g_per_cm3": 6.03, "formation_energy_eV_per_atom": -3.337, "band_gap_eV": 2.97, "least_direct_gap_eV": 2.97, "magnetic_order_without_4f_moments": "none"}, "measured": ["Measured at 293 K: a = 7.675 Å, b = 5.464 Å, c = 13.002 Å and β = 98.52° (Ishizawa et al., Acta Crystallographica E, 2013; COD 2237725). The relaxed volume is 1.3% larger. In the measured cell, the relaxed fractional coordinates put every atom within 0.08 Å of its measured place."], "notes_on_the_results": {"notes": ["Relaxed Nd₂Ti₂O₇: space group P2_1, 44 atoms in the primitive cell, 12.41 Å³ per atom, 6.03 g/cm³", "Neighbours: Nd1 has 7 O at 2.32 to 2.44 Å. Nd2 has 9 O at 2.33 to 2.84 Å [1 more O at 3.07 Å]. Nd3 has 9 O (8 at 2.35 to 2.58 and 1 at 3.05 Å) [3 more O at 3.19 to 3.26 Å]. Nd4 has 8 O at 2.40 to 2.66 Å [1 more O at 3.28 Å]. Ti1, Ti3 and Ti4 have 6 O (5 at 1.76 to 2.04 and 1 at 2.28 to 2.32 Å) [TiO₆ octahedron, uneven bonds, angles 77 to 104°]. Ti2 has 6 O at 1.85 to 2.24 Å [TiO₆ octahedron, uneven bonds, angles 81 to 102°]. O1, O8, O9 and O12 have 2 Ti at 1.93 to 2.04 Å (135 to 156° apart) and 2 Nd at 2.33 to 2.56 Å. O2 and O13 have 2 Ti (1 at 1.94 to 1.95 and 1 at 2.28 to 2.32 Å) and 3 Nd at 2.41 to 2.73 Å. O3, O5 and O11 have 1 Ti at 1.85 to 1.90 Å and 3 Nd at 2.42 to 2.52 Å. O4 and O14 have 2 Ti (1 at 1.82 and 1 at 2.24 to 2.31 Å) (146° apart) and 2 Nd at 2.57 to 2.66 Å. O6 has 2 Ti at 1.94 and 1.99 Å (145° apart) and 2 Nd at 2.44 and 2.84 Å. O7 has 2 Ti at 1.95 and 1.96 Å (161° apart) and 3 Nd (1 at 2.45, 1 at 3.05 and 1 at 3.07 Å). O10 has 1 Ti at 1.76 Å and 2 Nd at 2.32 and 2.40 Å. The shortest Nd–Ti distance is 3.26 Å, Ti–Ti 3.67 Å and Nd–Nd 3.82 Å.", "Formation energy: −3.337 eV per atom, from double hcp Nd (space group P6_3/mmc), ω-Ti (space group P6/mmm; PBE+D3 puts this form 15 meV per atom lower than hcp Ti) and O₂ molecules.", "Magnetism: no moments survive from a start with parallel spins. Nd's 4f moment is left out, since its 4f electrons are held in the core.", "Band gap (PBE+D3): 2.97 eV, direct, at Γ."]}, "run_times": {"this_calculation": ["The learned potential PET-OMat, first guess at the structure, which DFT may not use (44 atoms): 14 s on 4 vCPUs (AMD EPYC).", "Our DFT code, PBE+D3 single point, 2 runs (44 atoms): 21 s (80 k-points) and 26 s (18 k-points, spin-polarised) on 16 vCPUs (AMD EPYC).", "Our DFT code, PBE+D3 relaxation (44 atoms, 18 k-points, 9 steps): 71 s on 16 vCPUs (AMD EPYC).", "Our DFT code, PBE+D3 single point with band energies (44 atoms, 18 k-points, bands at 71 k-points): 99 s on 16 vCPUs (Intel Xeon).", "Our DFT code, PBE+D3 single point with band energies (44 atoms, 18 k-points, bands at 7 k-points): 54 s on 4 vCPUs (AMD EPYC).", "s-dftd3, D3 dispersion energies at several volumes (44 atoms): 2 s on 4 vCPUs (AMD EPYC).", "Together these used 63 vCPU-minutes."]}}